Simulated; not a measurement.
{"formula": "Rb2Na2CmO4", "space_group": "C2/m", "property": "magnetic ground state among collinear orders", "method": {"name": "r²SCAN", "program": "dft", "known_error": "On compounds of Ce, Yb and the actinides in our tests, it told rightly whether a magnet has a net moment or is an antiferromagnet in 29 of 41, and gave moments to 30 of 43 that have no magnetic order."}, "notes": ["The moments are spins alone, and a site's is that within a sphere whose radius is about 0.4 of its atom's shortest bond.", "A label such as O1 counts that element's sites, in the structure's order.", "The values with spin–orbit coupling rest on a further run, with no atom moved and the spins started along c. All the others leave it out.", "Nearly all the compounds of Cm from which the hull is built are copies of like elements' compounds, so a missing competing phase is likelier than usual.", "A partly filled 5f shell has several states in r²SCAN, and a calculation can end in one that is up to 0.1 eV per atom above the lowest, with another gap and another ranking of the magnetic orders.", "The moments on curium are the spins alone, without the orbital moment, which opposes the spin and is usually as large or larger. The real moments on curium, and their order, may be quite different, or they may vanish.", "r²SCAN puts the filled 5f levels of curium too high and the empty ones too low, so the real gap may be much wider than r²SCAN's, as it was by 1.5 to 2 eV in our tests of three dioxides."], "caution": "Some of these results are doubtful; see the notes after them.", "structure": {"cell": {"a": 13.098, "b": 3.689, "c": 8.985, "beta": 129.92}, "sites": [["Rb", "4i", 0.1717, 0, 0.7798], ["Na", "4i", 0.3553, 0, 0.6191], ["Cm", "2a", 0, 0, 0], ["O", "4i", 0.1905, 0, 0.2839], ["O", "4i", 0.4372, 0, 0.0971]], "relaxed_in": "r²SCAN", "starting_structure": "a guess, made by putting other elements into another crystal's structure, with its cell estimated from like compounds, by learned potentials and a fit to DFT's volumes"}, "values": {"magnetic_order": "antiferromagnetic", "kind_of_order_is_decided_in_this_method": true, "net_moment_μB_per_formula_unit": 0.0, "site_moments_μB": {"Cm": [5.59, -5.59], "O1": [0.15, -0.15]}, "with_spin_orbit": {"sizes_of_spin_moments_μB": {"Cm": 5.36, "O": {"from": 0.0, "to": 0.13}}}, "without_it_on_the_same_k_points": {"sizes_of_spin_moments_μB": {"Cm": 5.59, "O": {"from": 0.0, "to": 0.15}}}, "list_of_orders": [{"order": "the ground state's order (spins opposed in all of the Cm–Cm pairs at 3.69 Å, half at 6.80 Å and half at 7.18 Å)", "energy_meV_per_magnetic_atom": -11.4}, {"order": "spins opposed in half of the Cm–Cm pairs at 3.69 Å, 1/4 at 6.80 Å and 1/4 at 7.18 Å", "energy_meV_per_magnetic_atom": -5.5}, {"order": "spins opposed in half of the Cm–Cm pairs at 3.69 Å, 3/4 at 6.80 Å and 3/4 at 7.18 Å", "energy_meV_per_magnetic_atom": -4.0}, {"order": "parallel spins", "energy_meV_per_magnetic_atom": 0}]}, "ground_state": {"method": "r²SCAN", "program": "dft", "energy_above_hull_meV_per_atom": 4}, "notes_on_the_results": {"notes": ["By their coarse meshes of k-points, the list's energies can be several meV off.", "Spins are opposed in all of the Cm–Cm pairs at 3.69 Å. The spins form alternating (1 1 −1) layers, 3.4 Å apart.", "This is the lowest state found from seven collinear starts. The list's distances and energies, per Cm, are from rougher runs with fewer k-points, on the structure relaxed from parallel spins. With the full k-points, and relaxed only where that promised a gain, this state lies 11.4 meV per Cm below parallel spins. Relaxing this order promised next to no gain, so its structure is the one to which the parallel start relaxed. The list leaves out further states, from +1.3 up."]}}